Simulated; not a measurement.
{"formula": "Y5Sc3", "space_group": "P4mm", "property": "plasma frequency and Fermi velocity", "method": {"name": "r²SCAN", "program": "The DFT code and BoltzTraP2 26.3.1", "known_error": "In our tests on 28 metals, its plasma frequencies missed the measured ones by 13% in the median and were mostly too high, most of all in the magnets Fe and FeSn, at 1.7 and 2.6 times the measured."}, "notes": ["BoltzTraP2 interpolated the bands from 728 irreducible k-points. The sums over the Fermi surface are at 300 K, without spin–orbit coupling. The plasma frequency is Drude's, unscreened. All electrons are taken to have one mean free path λ, which isn't calculated. Correlations that make electrons heavier are left out.", "These are the figures of the magnetic order that is given, and can change much with that order.", "The remaining notes are on the crystal's structure and ground state.", "r²SCAN can give a metal moments that are too large, or that the real one lacks, and can choose the wrong order."], "caution": "The crystal's structure or ground state is in some doubt; see the notes after the results.", "values": {"plasma_frequency_eV": 2.26, "rms_fermi_velocity_1e5_m_per_s": 2.61, "resistivity_times_mean_free_path_1e-16_ohm_m2": 26.8, "lowest_plasma_frequency_eV": 0.76, "highest_plasma_frequency_eV": 2.72, "resistivity_times_mean_free_path_along_best_axis_1e-16_ohm_m2": 18.7, "resistivity_times_mean_free_path_along_worst_axis_1e-16_ohm_m2": 199}, "structure": {"cell": {"a": 5.133, "c": 9.168}, "sites": [["Y", "1a", 0, 0, 0.0001], ["Y", "1a", 0, 0, 0.4779], ["Y", "1b", 0.5, 0.5, -0.0026], ["Y", "2c", 0.5, 0, 0.7332], ["Sc", "1b", 0.5, 0.5, 0.483], ["Sc", "2c", 0.5, 0, 0.247]], "relaxed_in": "r²SCAN", "starting_structure": "a calculated one from the Alexandria database"}, "ground_state": {"method": "r²SCAN", "program": "dft", "energy_above_hull_meV_per_atom": 81, "magnetic_order": "antiferromagnetic"}, "notes_on_the_results": {"notes": ["The plasma frequency is 2.72 eV in the ab plane and 0.76 along c, with a root mean square of 2.26. On their own k-mesh, these sums have 0.87 states per eV and atom at the Fermi level.", "The resistivity times λ is 18.7 × 10⁻¹⁶ Ω m² in the ab plane and 199 along c, with a harmonic mean of 26.8.", "The remaining notes are on the crystal's structure and ground state.", "Against the structure on which the magnetic orders were first compared, the lowest one's relaxation strains the crystal by up to 1.8% and shifts atoms by up to 0.07 Å."]}, "run_times": {"this_property": ["r²SCAN single point with band energies, 10 runs (16 atoms, 200 k-points, spin-polarised): from 41 s (bands at 30 k-points) to 3.4 min (bands at 320 k-points) on 16 vCPUs (AMD EPYC), summing to 22 min.", "BoltzTraP2, band interpolation and Boltzmann transport, 5 runs (16 atoms): from 4 s (26 bands, 30 irreducible k-points) to 11 s (28 bands, 728 irreducible k-points) on 4 vCPUs (Intel Xeon), summing to 28 s.", "Together these used 5.9 vCPU-hours."]}}